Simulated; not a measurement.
{"material": "amorphous TiO₂", "defect": "electrons trapped by the film itself, singly and as a closed-shell pair", "method": "These results are calculated by density functional theory, in the hybrid HSE06 unless a key names another functional. The film is modelled by 6 periodic cells, with no surface, which were chosen from 8 for a low energy and a wide gap. First the learned potential PET-MAD-S 1.6 quenched them from the melt at about 50 K/ps, with springs to keep hot anions from pairing. r²SCAN then aged each by keeping whichever of over 100 local disturbances lowered it, and r²SCAN+rVV10 relaxed it to zero stress. Plain r²SCAN then relaxed its atoms once more. Each site is one cell, with the deepest trap that was found in it at each charge. A pair can lie elsewhere than a single carrier, or switch several bonds, so U needn't be one trap's. Our plane-wave PAW DFT code relaxed each charge at fixed volume and spin, first in r²SCAN (500 eV) from distorted starts and from the neighbouring charges' structures, and then in HSE06 (450 eV) from the best of those, at Γ. Spin–orbit coupling and zero-point motion are left out. Charged cells have Kumagai and Oba's correction, and vertical levels that of Gake et al., both in our own code, with the film's dielectric constants from perturbation theory in r²SCAN, at Γ in one to three of its cells.", "known_error": "In our tests, mostly on vacancies, H and main-group guests in oxides and nitrides, a site's thermodynamic level in HSE06 moved by 0.05 eV in VASP at the same structures (root mean square), by 0.2 in a cell four times as large, and by 0.2 with 60% more starts, which moved a mean of six sites by 0.1. Most hardly moved, and a few by 1 eV or more. Those starts moved HSE06's vertical levels by 0.4 eV, and formation energies in both HSE06 and r²SCAN by 0.2, apart from two sites in Si₃N₄. Where we compared them, HSE06's gaps of such cells lay from about 1.5 eV under measured ones (SiO₂ and AlN) to about 1 over (Nb₂O₅), so whether a level near an edge is in a real film's gap isn't settled.", "check_against_measurements": "In HSE06, eleven vertical levels in amorphous oxides were 0.9 eV from measured absorption, photoemission and detrapping energies (root mean square), which misses our bar of 0.6, though an absorption also has the attraction that these leave out. The error in a change was 1.2 eV, against 2.1 for predicting none. HSE06's thermodynamic levels in two silicate glasses failed against redox potentials in melts: under 80% of pairs were in order, and changes were worse than predicting none. A melt compensates each charge and these cells don't, and the errors follow the defect's charge, by about 1 eV for each unit.", "definitions": "A level is the Fermi level at which two relaxed charges are equal in energy, whatever barrier lies between them. A vertical level keeps the atoms of its first charge, and has no attraction between electron and hole. Each method's edges are its own highest filled and lowest empty levels of the same cell with nothing added. They can be tail states, and they and the film's own traps can lie on the miscoordinated atoms that a fast quench leaves. U is the level at which a charge gains an electron less that at which it loses one. A carrier counts as spread if under about half of it lies in a sphere of 15 atoms' volume. So small a cell can't hold a shallow, hydrogen-like state. A state with no unpaired electron is spin-restricted. Each method has its own state of each charge, which is the lowest that it found, except that one with a spread carrier has to be 0.7 eV lower to count. Charges that weren't tried can be lower, as the film itself can trap further carriers. A bond is any contact within 0.45 Å of the covalent radii's sum that no third atom bridges at over 80°.", "charges_tried": ["0", "−1", "−2"], "sites": 6, "levels": [{"charges": "0/−1", "above_valence_edge_in_hse06_ev": {"mean": 3.54, "standard_deviation": 0.08, "sites": 6}, "below_conduction_edge_in_hse06_ev": {"mean": 0.7, "standard_deviation": 0.08, "sites": 6}, "above_valence_edge_by_site_in_hse06_ev": [3.54, 3.61, 3.56, 3.43, 3.64, 3.46], "above_valence_edge_in_r2scan_ev": {"mean": 2.89, "standard_deviation": 0.04, "sites": 6}}, {"charges": "−1/−2", "above_valence_edge_in_hse06_ev": {"mean": 4.24, "standard_deviation": 0.23, "sites": 6}, "below_conduction_edge_in_hse06_ev": {"mean": 0.0, "standard_deviation": 0.23, "sites": 6}, "above_valence_edge_by_site_in_hse06_ev": [4.47, 4.02, 3.98, 4.52, 4.3, 4.15], "above_valence_edge_in_r2scan_ev": {"mean": 3.13, "standard_deviation": 0.04, "sites": 4}, "notes_on_hse06": ["At 3 of the 6 sites it lies above the conduction edge, so charge −2 is at best metastable."]}, {"charges": "0/−2", "above_valence_edge_in_hse06_ev": {"mean": 3.89, "standard_deviation": 0.1, "sites": 6}, "below_conduction_edge_in_hse06_ev": {"mean": 0.35, "standard_deviation": 0.11, "sites": 6}, "above_valence_edge_by_site_in_hse06_ev": [4.0, 3.82, 3.77, 3.98, 3.97, 3.81], "above_valence_edge_in_r2scan_ev": {"mean": 3.0, "standard_deviation": 0.03, "sites": 4}}], "vertical_levels": [{"from_charge": "−1", "to_charge": "0", "above_valence_edge_in_hse06_ev": {"mean": 2.59, "standard_deviation": 0.18, "sites": 6}, "below_conduction_edge_in_hse06_ev": {"mean": 1.65, "standard_deviation": 0.16, "sites": 6}, "above_valence_edge_by_site_in_hse06_ev": [2.59, 2.77, 2.62, 2.51, 2.76, 2.28]}, {"from_charge": "−2", "to_charge": "−1", "above_valence_edge_in_hse06_ev": {"mean": 3.38, "standard_deviation": 0.3, "sites": 6}, "below_conduction_edge_in_hse06_ev": {"mean": 0.86, "standard_deviation": 0.29, "sites": 6}, "above_valence_edge_by_site_in_hse06_ev": [3.62, 3.16, 3.32, 3.7, 3.57, 2.92]}], "u_by_charge_in_hse06_ev": {"−1": {"mean": 0.7, "standard_deviation": 0.27, "sites": 6}}, "states_in_hse06": [{"charge": "0", "sites_where_it_is_the_lowest_of_the_charges_tried_somewhere_in_the_gap": 6, "sites_by_unpaired_electrons": {"0": 6}}, {"charge": "−1", "sites_by_where_its_carriers_lie": {"bound": 6}, "sites_where_it_is_the_lowest_of_the_charges_tried_somewhere_in_the_gap": 6, "sites_by_unpaired_electrons": {"1": 6}, "sites_by_element_with_most_spin": {"Ti": 6}}, {"charge": "−2", "sites_by_where_its_carriers_lie": {"bound": 6}, "sites_where_it_is_the_lowest_of_the_charges_tried_somewhere_in_the_gap": 3, "sites_by_unpaired_electrons": {"0": 6}}], "film": {"cells": 6, "atoms_in_a_cell": {"O": 72, "Ti": 36}, "atoms_of_all_its_cells_by_number_of_bonds_in_r2scan": {"O": {"2": 92, "3": 292, "4": 48}, "Ti": {"4": 3, "5": 57, "6": 137, "7": 19}}, "density_in_r2scan_rvv10_g_per_cm3": 3.85, "static_dielectric_constant_in_r2scan": 33.0, "electronic_dielectric_constant_in_r2scan": 5.6, "gap_in_hse06_ev": 4.24, "gap_in_r2scan_ev": 2.98}, "run_times": ["a batch of r²SCAN relaxations in our DFT code, 49 runs (108 atoms): 12 to 456 s each on 16 vCPUs (AMD EPYC, Intel Xeon).", "a batch of HSE06 relaxations in our DFT code, 26 runs (108 atoms): 41 to 1,740 s each on 16 vCPUs (AMD EPYC).", "a batch of HSE06 single points in our DFT code, 6 runs (108 atoms): 96 to 145 s each on 16 vCPUs (AMD EPYC)."]}